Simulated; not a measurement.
{"series": "Core levels after adsorption of compounds of Ti on bare C54-TiSi₂(001)", "what_changes": "the ligands", "about": "These values are gathered from the members' own records, and the series may have further members that aren't given here. A pair of members is compared in the methods that have both. The methods disagree on it if two put it in opposite orders, each by more than any stated margin, and it's otherwise too close to tell if one is within that margin. Signs are counted likewise. A percentage is null where the mean size is within the margin. Agreement between methods doesn't show that they're right.", "quantities": [{"quantity": "Ti 2p3/2 binding energy from the Fermi level, in eV", "methods_and_checks": ["Plane-wave PAW DFT in VASP 6.6.1, as the difference of total energies with and without a core hole, corrected on a surface for the hole's periodic images. Each functional takes the same structure, which r²SCAN+rVV10 in our DFT code relaxed, mostly from a learned potential's proposal. Each element's binding energies are tied to one measured line, so the functionals' agreement on their size shows little, and it's their changes between members that test them. The runs have a frozen core, and on our test molecules r²SCAN's 2p shifts of Al, Si, P and S were on average 6 to 7% larger than all-electron PySCF's, by up to 0.6 eV, and some metals' were off by as large a share or more. A small shift whose initial- and final-state parts nearly cancel can be off by a larger one. A member with unlike atoms of an element gives the sort that its note names. Unless the quantity names an element, that atom can be of another element from one member to the next, as the one that binds comes first. Outside metals each face has its own zero, its vacuum level, so a change of binding energy between faces includes that of their potentials, and spectra wouldn't show it as it stands. Members can differ in their site and coverage, and their own records have the known errors."], "members": [{"member": "TiF4", "note": "2p3/2 of Ti in TiF4, bonded to 4 F, and to 2 Si of the surface; its own record has a doubt; its sort is unchecked against measurements. The runs have no spin, and for such a Ti cases with and without spin compare poorly.", "RPBE": 455.57, "PBEsol": 455.56}, {"member": "TiBr4", "note": "2p3/2 of Ti in TiBr4, bonded to 4 Br, and to 2 Si and 2 Ti of the surface; its own record has a doubt; its sort is unchecked against measurements. The runs have no spin, and for such a Ti cases with and without spin compare poorly.", "RPBE": 454.32, "PBEsol": 454.31}, {"member": "TiI4", "note": "The runs have no spin, and for such a Ti cases with and without spin compare poorly.", "RPBE": 454.28, "PBEsol": 454.27}, {"member": "Ti(NMe2)4", "note": "2p3/2 of Ti in Ti(NMe2)4, bonded to 4 N, and to 2 Si of the surface; its own record has a doubt; its sort is unchecked against measurements. The runs have no spin, and for such a Ti cases with and without spin compare poorly.", "RPBE": 454.98, "PBEsol": 454.94}, {"member": "Ti(OiPr)4", "note": "2p3/2 of Ti in Ti(OiPr)4, bonded to 4 O, and to 2 Si of the surface; its own record has a doubt; its sort is unchecked against measurements. The runs have no spin, and for such a Ti cases with and without spin compare poorly.", "RPBE": 455.24, "PBEsol": 455.23}]}, {"quantity": "shift of the named atom's line from the free molecule's, in eV", "methods_and_checks": ["Plane-wave PAW DFT in VASP 6.6.1, as the difference of total energies with and without a core hole, corrected on a surface for the hole's periodic images. Each functional takes the same structure, which r²SCAN+rVV10 in our DFT code relaxed, mostly from a learned potential's proposal. Each element's binding energies are tied to one measured line, so the functionals' agreement on their size shows little, and it's their changes between members that test them. The runs have a frozen core, and on our test molecules r²SCAN's 2p shifts of Al, Si, P and S were on average 6 to 7% larger than all-electron PySCF's, by up to 0.6 eV, and some metals' were off by as large a share or more. A small shift whose initial- and final-state parts nearly cancel can be off by a larger one. A member with unlike atoms of an element gives the sort that its note names. Unless the quantity names an element, that atom can be of another element from one member to the next, as the one that binds comes first. Outside metals each face has its own zero, its vacuum level, so a change of binding energy between faces includes that of their potentials, and spectra wouldn't show it as it stands. Members can differ in their site and coverage, and their own records have the known errors."], "members": [{"member": "TiF4", "note": "2p3/2 of Ti in TiF4, bonded to 4 F, and to 2 Si of the surface; counted from free TiF4's Ti bonded to 4 F; its own record has a doubt; its sort is unchecked against measurements. The runs have no spin, and for such a Ti cases with and without spin compare poorly.", "RPBE": -7.68, "PBEsol": -7.54}, {"member": "TiBr4", "note": "2p3/2 of Ti in TiBr4, bonded to 4 Br, and to 2 Si and 2 Ti of the surface; counted from free TiBr4's Ti bonded to 4 Br; its own record has a doubt; its sort is unchecked against measurements. The runs have no spin, and for such a Ti cases with and without spin compare poorly.", "RPBE": -5.76, "PBEsol": -5.6}, {"member": "TiI4", "note": "The runs have no spin, and for such a Ti cases with and without spin compare poorly.", "RPBE": -4.84, "PBEsol": -4.71}, {"member": "Ti(NMe2)4", "note": "2p3/2 of Ti in Ti(NMe2)4, bonded to 4 N, and to 2 Si of the surface; counted from free Ti(NMe2)4's Ti bonded to 4 N; its own record has a doubt; its sort is unchecked against measurements. The runs have no spin, and for such a Ti cases with and without spin compare poorly.", "PBEsol": -1.53}, {"member": "Ti(OiPr)4", "note": "2p3/2 of Ti in Ti(OiPr)4, bonded to 4 O, and to 2 Si of the surface; counted from free Ti(OiPr)4's Ti bonded to 4 O; its own record has a doubt; its sort is unchecked against measurements. The runs have no spin, and for such a Ti cases with and without spin compare poorly.", "RPBE": -3.1, "PBEsol": -2.91}]}, {"quantity": "shift from the substrate's own line, of a surface atom that the species has changed, in eV", "methods_and_checks": ["Plane-wave PAW DFT in VASP 6.6.1, as the difference of total energies with and without a core hole, corrected on a surface for the hole's periodic images. Each functional takes the same structure, which r²SCAN+rVV10 in our DFT code relaxed, mostly from a learned potential's proposal. Each element's binding energies are tied to one measured line, so the functionals' agreement on their size shows little, and it's their changes between members that test them. The runs have a frozen core, and on our test molecules r²SCAN's 2p shifts of Al, Si, P and S were on average 6 to 7% larger than all-electron PySCF's, by up to 0.6 eV, and some metals' were off by as large a share or more. A small shift whose initial- and final-state parts nearly cancel can be off by a larger one. A member with unlike atoms of an element gives the sort that its note names. Unless the quantity names an element, that atom can be of another element from one member to the next, as the one that binds comes first. Outside metals each face has its own zero, its vacuum level, so a change of binding energy between faces includes that of their potentials, and spectra wouldn't show it as it stands. Members can differ in their site and coverage, and their own records have the known errors."], "members": [{"member": "TiF4", "note": "2p3/2 of surface Ti bonded to 8 Si, and to F of the species; its sort is unchecked against measurements", "r²SCAN": 0.93, "RPBE": 0.86, "PBEsol": 0.86}, {"member": "TiBr4", "note": "2p3/2 of surface Ti bonded to 8 Si, and to Br and Ti of the species; its own record has a doubt; its sort is unchecked against measurements", "r²SCAN": 0.6, "RPBE": 0.55, "PBEsol": 0.55}, {"member": "TiI4", "note": "2p3/2 of surface Ti bonded to 8 Si, and to I and Ti of the species; its own record has a doubt; its sort is unchecked against measurements", "r²SCAN": 0.56, "RPBE": 0.51, "PBEsol": 0.51}, {"member": "Ti(NMe2)4", "note": "2p3/2 of surface Ti bonded to 8 Si, and to N of the species; its own record has a doubt; its sort is unchecked against measurements", "r²SCAN": 0.84, "RPBE": 0.76, "PBEsol": 0.76}, {"member": "Ti(OiPr)4", "note": "2p3/2 of surface Ti bonded to 8 Si, and to O of the species; its sort is unchecked against measurements", "r²SCAN": 0.9, "RPBE": 0.83, "PBEsol": 0.83}], "agreement": {"margin": 0.1, "all methods": {"on_each_member's_sign": {"agree": 5, "disagree": 0}, "on_each_pair's_order": {"agree": 6, "disagree": 0, "too_close_to_tell": 4}}, "RPBE against r²SCAN": {"on_each_member's_sign": {"agree": 5, "disagree": 0}, "on_each_pair's_order": {"agree": 6, "disagree": 0, "too_close_to_tell": 4}, "mean_difference": -0.064, "mean_absolute_difference_as_percent_of_the_mean_size": 8.4, "mean_absolute_difference_in_changes_between_members_as_percent_of_their_mean_size": 7.7}, "PBEsol against r²SCAN": {"on_each_member's_sign": {"agree": 5, "disagree": 0}, "on_each_pair's_order": {"agree": 6, "disagree": 0, "too_close_to_tell": 4}, "mean_difference": -0.064, "mean_absolute_difference_as_percent_of_the_mean_size": 8.4, "mean_absolute_difference_in_changes_between_members_as_percent_of_their_mean_size": 7.7}}}, {"quantity": "C 1s binding energy from the Fermi level, in eV", "methods_and_checks": ["Plane-wave PAW DFT in VASP 6.6.1, as the difference of total energies with and without a core hole, corrected on a surface for the hole's periodic images. Each functional takes the same structure, which r²SCAN+rVV10 in our DFT code relaxed, mostly from a learned potential's proposal. Each element's binding energies are tied to one measured line, so the functionals' agreement on their size shows little, and it's their changes between members that test them. The runs have a frozen core, and on our test molecules r²SCAN's 2p shifts of Al, Si, P and S were on average 6 to 7% larger than all-electron PySCF's, by up to 0.6 eV, and some metals' were off by as large a share or more. A small shift whose initial- and final-state parts nearly cancel can be off by a larger one. A member with unlike atoms of an element gives the sort that its note names. Unless the quantity names an element, that atom can be of another element from one member to the next, as the one that binds comes first. Outside metals each face has its own zero, its vacuum level, so a change of binding energy between faces includes that of their potentials, and spectra wouldn't show it as it stands. Members can differ in their site and coverage, and their own records have the known errors."], "members": [{"member": "Ti(NMe2)4", "note": "1s of C in Ti(NMe2)4, bonded to 3 H and N; its own record has a doubt; its sort is unchecked against measurements", "r²SCAN": 285.49, "RPBE": 285.44, "PBEsol": 285.43}, {"member": "Ti(OiPr)4", "note": "1s of C in Ti(OiPr)4, bonded to 3 H and C, and to Ti of the surface; its sort is unchecked against measurements", "r²SCAN": 285.07, "RPBE": 285.03, "PBEsol": 285.03}], "agreement": {"margin": 0.1, "all methods": {"on_each_member's_sign": {"agree": 2, "disagree": 0}, "on_each_pair's_order": {"agree": 1, "disagree": 0}}, "RPBE against r²SCAN": {"on_each_member's_sign": {"agree": 2, "disagree": 0}, "on_each_pair's_order": {"agree": 1, "disagree": 0}, "mean_difference": -0.045, "mean_absolute_difference_as_percent_of_the_mean_size": 0.0, "mean_absolute_difference_in_changes_between_members_as_percent_of_their_mean_size": 2.4}, "PBEsol against r²SCAN": {"on_each_member's_sign": {"agree": 2, "disagree": 0}, "on_each_pair's_order": {"agree": 1, "disagree": 0}, "mean_difference": -0.05, "mean_absolute_difference_as_percent_of_the_mean_size": 0.0, "mean_absolute_difference_in_changes_between_members_as_percent_of_their_mean_size": 4.8}}}]}